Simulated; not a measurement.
{"formula": "Sn2IF3", "space_group": "C222_1", "property": "electronic permittivity and Born charges", "method": {"name": "HSE06 perturbation theory, with the ions held, on the structure from r²SCAN", "program": "dft", "known_error": "In our tests of HSE06 on 19 crystals without moments, the electronic permittivity was typically 2% from the measured one, and at worst 35% too low."}, "notes": ["The indices and the reflectance, at normal incidence, hold well below the gap and above the vibrations, and the polarisability is by Clausius and Mossotti's relation. A single permittivity is a mean over directions, and the single index and the reflectance follow from the mean electronic permittivity. The principal indices are listed lowest first, and the birefringence is their spread.", "Tensors have x along a and y in the plane of a and b, and a Born tensor is that of the atom at its site's listed position, with a row for each direction of the field. An element's sites are numbered in the structure's order.", "The structure's stability wasn't tested in HSE06.", "The values leave out spin–orbit coupling.", "The remaining notes are on the crystal's structure and ground state.", "The gap of a halide in r²SCAN is typically 25 to 35% too narrow, by our tests.", "With spin–orbit coupling a gap in r²SCAN is usually too narrow, so it needn't be nearer the real one than the gap without."], "values": {"electronic_permittivity": 4.32, "refractive_index": 2.08, "principal_refractive_indices": [1.959, 2.12, 2.15], "birefringence": 0.192, "reflectance_below_the_gap": 0.123, "electronic_polarisability_Å3_per_formula_unit": 17.6, "electronic_permittivity_tensor": [[4.62, 0, 0], [0, 3.84, 0], [0, 0, 4.49]], "born_charges_e": [{"site": "Sn", "mean": 3.47, "tensor": [[3.56, -0.31, -0.09], [0.13, 3.87, -0.06], [-0.09, -0.41, 3.0]]}, {"site": "I", "mean": -1.74, "tensor": [[-2.09, 0, -0.33], [0, -1.17, 0], [-0.41, 0, -1.95]]}, {"site": "F1", "mean": -1.61, "tensor": [[-0.65, 0, 0.58], [0, -1.26, 0], [0.2, 0, -2.92]]}, {"site": "F2", "mean": -1.8, "tensor": [[-2.19, 0.73, -0.05], [0.52, -2.65, 0.39], [-0.16, 0.85, -0.56]]}]}, "structure": {"cell": {"a": 4.418, "b": 14.121, "c": 9.008}, "sites": [["Sn", "8c", 0.0528, 0.141, 0.0382], ["I", "4b", 0, 0.4989, 0.25], ["F", "4b", 0, 0.2068, 0.25], ["F", "8c", -0.0079, 0.2884, 0.9591]], "relaxed_in": "r²SCAN", "starting_structure": "a calculated one from the Materials Project"}, "ground_state": {"method": "r²SCAN", "program": "dft", "energy_above_hull_meV_per_atom": 0, "magnetic_order": "none"}, "run_times": {"this_property": ["HSE06 single point (12 atoms, 12 k-points): 13 s on 16 vCPUs (AMD EPYC).", "HSE06 DFPT permittivity and Born charges with their ground state (12 atoms, 12 k-points, further k-points of its own for the field's response): 1.8 min on 16 vCPUs (AMD EPYC).", "Together these used 31 vCPU-minutes."]}}